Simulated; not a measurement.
{"formula": "Rb4KCe3Se8", "space_group": "R-3m", "property": "relaxed structure and formation energy", "method": {"name": "r²SCAN+rVV10", "program": "dft", "known_error": "On compounds with a large volume per atom in our tests, it missed measured formation enthalpies by 0.06 eV per atom and volumes by 1.7% on average. Its competing phases and elements may have used any of our builds. Put on one zero, their energies agreed within 0.13 meV per atom in nine of ten, but about one magnetic run in fifty ended in another state."}, "notes": ["A learned potential took the relaxation's first steps, and DFT finished it. No distortion of lower symmetry was looked for, except any that an order of spins or orbitals brings, so the crystal may be unstable against one.", "The hull is built from a list of measured and predicted phases of these elements, in the same method. Most of those were relaxed by a learned potential and then loosely by DFT, which in a few left the potential's cell as it was.", "The states at the Fermi level are averaged over about 0.1 eV.", "A label such as Rb1 counts that element's sites, in the structure's order.", "The formation energy is relative to bcc Rb, bcc K, fcc Ce and trigonal Se.", "Our list of phases has no other structure of this formula, so none was compared.", "r²SCAN leaves the 4f electron of trivalent Ce at the Fermi level, which can make an insulator a metal. A partly filled 4f shell has several states in r²SCAN, and a calculation can end in one that is up to 0.1 eV per atom above the lowest.", "r²SCAN+rVV10 can give a metal moments that are too large, or that the real one lacks, and can choose the wrong order.", "The moment on Ce is the spin alone, without the orbital moment, which opposes the spin and is usually larger."], "caution": "Some of these results are doubtful; see the notes after them.", "values": {"formation_energy_eV_per_atom": -1.778, "energy_above_hull_meV_per_atom": 19, "cohesive_energy_eV_per_atom": 4.21, "band_gap_eV": 0.0, "states_at_fermi_level_per_eV_per_atom": 0.94, "unenhanced_sommerfeld_coefficient_mJ_per_K2_per_mol_of_atoms": 2.22, "density_g_per_cm3": 4.56, "volume_Å3_per_atom": 32.62, "magnetic_order": "ferromagnetic", "kind_of_order_is_decided_in_this_method": false, "net_moment_μB_per_formula_unit": 1.0, "dimensions_of_bonding": 3, "is_polar": false, "nearest_neighbours_Å": {"Ce–Se": 2.89, "K–Se": 3.15, "Rb–Se": 3.31}, "neighbours": {"Rb1": "6 Se at 3.31 Å", "Rb2": "6 Se (2 at 3.45 and 4 at 3.54 Å) [RbSe₆ octahedron, angles 78 to 102°]", "K": "6 Se at 3.15 Å [KSe₆ octahedron, angles 82 to 98°]", "Ce": "6 Se (4 at 2.89 and 2 at 2.98 Å) [CeSe₆ octahedron, angles 83 to 97°]", "Se1": "3 Ce at 2.98 Å and 3 Rb at 3.45 Å", "Se2": "2 Ce at 2.89 Å, 1 K at 3.15 Å and 3 Rb (1 at 3.31 and 2 at 3.54 Å)"}, "lowest_mixture_of_other_formulas": [{"formula": "RbCeSe2", "space_group": "R-3m", "share_of_atoms": 0.625, "formation_energy_eV_per_atom": -2.017, "structure_is_from": "the Materials Project"}, {"formula": "Rb2Se2", "space_group": "Pbam", "share_of_atoms": 0.188, "formation_energy_eV_per_atom": -1.117, "structure_is_by_analogy": true}, {"formula": "K2CeSe3", "space_group": "C2/m", "share_of_atoms": 0.188, "formation_energy_eV_per_atom": -1.741, "structure_is_from": "Alexandria"}], "energy_above_that_mixture_meV_per_atom": 19}, "structure": {"cell": {"a": 8.784, "c": 23.435}, "sites": [["Rb", "3a", 0, 0, 0], ["Rb", "9e", 0.5, 0, 0], ["K", "3b", 0, 0, 0.5], ["Ce", "9d", 0.5, 0, 0.5], ["Se", "6c", 0, 0, 0.2334], ["Se", "18h", 0.1531, 0.8469, 0.1004]], "relaxed_in": "r²SCAN+rVV10", "before_relaxation": {"source": "a calculated one from the Alexandria database", "space_group": "R-3m", "cell": {"a": 8.904, "c": 23.705}, "sites": [["Rb", "3a", 0, 0, 0], ["Rb", "9e", 0.5, 0, 0], ["K", "3b", 0, 0, 0.5], ["Ce", "9d", 0.5, 0, 0.5], ["Se", "6c", 0, 0, 0.2324], ["Se", "18h", 0.1517, 0.8483, 0.1014]]}}, "notes_on_the_results": {"notes": ["Through its 6 Se, Ce shares edges with 4 Ce. That count leaves out Rb and K.", "The magnetic order is undecided, since the lowest states are too close to rank with confidence.", "Any gap is under 0.05 eV. Its Fermi level lies less than 0.1 eV above a gap of about 0.6 eV, with 1 electron between them for every 16 atoms, and less than 0.1 eV below a gap of about 0.4 eV, with 2 holes between them for every 16 atoms."]}, "run_times": {"relaxation_and_ground_state": ["The learned potential PET-MAD, first guess at the structure, which DFT may not use (16 atoms): 14 s on 4 vCPUs (AMD EPYC).", "r²SCAN+rVV10 single point (16 atoms, 25 k-points, spin-polarised): 3.4 min on 4 vCPUs (Intel Xeon).", "r²SCAN+rVV10 single point, 5 runs (spin-polarised): from 51 s (16 atoms, 108 k-points, light settings) to 5.9 min (32 atoms, 49 k-points, light settings) on 16 vCPUs (Intel Xeon), summing to 17 min.", "r²SCAN+rVV10 relaxation (16 atoms, 108 k-points, spin-polarised, 6 steps): 1.8 min on 16 vCPUs (AMD EPYC).", "r²SCAN+rVV10 single point, 5 runs: from 12 s (16 atoms, 108 k-points, light settings) to 3.5 min (16 atoms, 8×8×8 k-mesh, spin-polarised) on 16 vCPUs, summing to 8.5 min.", "r²SCAN+rVV10 single point with band energies, 2 runs (16 atoms, 8×8×8 k-mesh, spin-polarised): 1.7 min (bands at 61 k-points) and 4.6 min (bands at 26 k-points) on 16 vCPUs.", "Together these used 9.2 vCPU-hours."]}}